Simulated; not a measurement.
{"formula": "ZnGa2Te4", "space_group": "I-4", "property": "Seebeck coefficient against doping and temperature", "of": {"carriers": "electrons"}, "method": {"name": "Boltzmann equation at a constant relaxation time, on HSE06's bands with spin–orbit coupling, as our own script fitted them to its levels and r²SCAN's", "program": "The DFT code and BoltzTraP2 26.3.1"}, "notes": ["BoltzTraP2 interpolated the bands from 267 k-points that symmetry leaves distinct, and misses further points near the edges by about 1 meV.", "Each mass is that of one parabolic band with as many electrons and the same conductivity or Seebeck coefficient.", "The values without an axis are for grains of all orientations side by side.", "While one sign of carrier conducts, the coefficient depends on how the relaxation time changes with energy, and not on its length. The second set of values has scattering in proportion to the density of states, which in doped crystals missed measurements by more, nearly always falling short, and sometimes had the wrong sign.", "Doping only moves the Fermi level in the static crystal's bands, which is crude at 10²¹ per cm³. Phonon drag and polarons are left out, and whether the crystal can be so doped or so heated isn't calculated.", "The remaining notes are on the crystal's structure and ground state.", "The gap in r²SCAN+rVV10 is typically 20 to 30% too narrow, by our tests.", "With spin–orbit coupling a gap in r²SCAN+rVV10 is usually too narrow, so it needn't be nearer the real one than the gap without."], "caution": "Some of these results are doubtful; see the notes after them.", "values": {"net_doping_per_cm3": [1e+18, 1e+19, 1e+20, 1e+21], "seebeck_coefficient_microvolt_per_K": {"300 K": [-415, -236, -113, -42], "600 K": [-561, -367, -196, -79], "900 K": [-640, -443, -257, -111]}, "seebeck_coefficient_with_scattering_by_density_of_states_microvolt_per_K": {"300 K": [-321, -141, -52, -8], "600 K": [-443, -252, -104, -19], "900 K": [-522, -326, -153, -35]}, "seebeck_coefficient_by_axis_microvolt_per_K": {"a": {"300 K": [-420, -241, -118, -44], "600 K": [-570, -376, -203, -83], "900 K": [-649, -452, -265, -116]}, "c": {"300 K": [-407, -227, -104, -34], "600 K": [-544, -350, -180, -66], "900 K": [-618, -422, -236, -94]}}, "conductivity_over_relaxation_time_1e18_per_ohm_m_s": {"300 K": [0.066, 0.65, 6.6, 58], "600 K": [0.065, 0.65, 6.4, 55], "900 K": [0.061, 0.61, 6.0, 52]}, "conductivity_over_relaxation_time_by_axis_1e18_per_ohm_m_s": {"a": {"300 K": [0.061, 0.61, 6.5, 64], "600 K": [0.063, 0.64, 6.5, 61], "900 K": [0.063, 0.63, 6.3, 57]}, "c": {"300 K": [0.076, 0.74, 6.8, 46], "600 K": [0.067, 0.67, 6.2, 43], "900 K": [0.058, 0.58, 5.5, 40]}}, "undoped_seebeck_coefficient_microvolt_per_K": {"900 K": -145}, "undoped_seebeck_coefficient_with_scattering_by_density_of_states_microvolt_per_K": {"900 K": -118}, "undoped_seebeck_coefficient_by_axis_microvolt_per_K": {"a": {"900 K": -163}, "c": {"900 K": -107}}, "undoped_conductivity_over_relaxation_time_1e18_per_ohm_m_s": {"900 K": 0.00046}, "undoped_conductivity_over_relaxation_time_by_axis_1e18_per_ohm_m_s": {"a": {"900 K": 0.00046}, "c": {"900 K": 0.00044}}, "undoped_carriers_of_each_sign_per_cm3": {"900 K": 4200000000000000.0}, "fermi_level_above_the_conduction_band_bottom_eV": {"300 K": [-0.05, 0.02, 0.13, 0.37], "600 K": [-0.17, -0.05, 0.1, 0.35], "900 K": [-0.33, -0.15, 0.04, 0.33]}, "conductivity_mass_in_electron_masses": {"300 K": [0.43, 0.43, 0.43, 0.49], "600 K": [0.44, 0.44, 0.44, 0.51], "900 K": [0.46, 0.46, 0.47, 0.55]}, "seebeck_mass_in_electron_masses": {"300 K": [0.54, 0.6, 0.9, 1.4], "600 K": [0.84, 0.87, 1.0, 1.4], "900 K": [1.0, 1.0, 1.1, 1.4]}, "highest_power_factor_over_relaxation_time_1e10_W_per_m_K2_s": {"300 K": 10, "600 K": 35, "900 K": 64}, "doping_at_that_power_factor_per_cm3": {"300 K": 9e+20, "600 K": 8e+20, "900 K": 8e+20}, "seebeck_coefficient_at_that_power_factor_microvolt_per_K": {"300 K": -43, "600 K": -89, "900 K": -123}, "with_a_coefficient_of_at_least_100_microvolt_per_K": {"highest_power_factor_over_relaxation_time_1e10_W_per_m_K2_s": {"300 K": 8.8, "600 K": 34}, "doping_at_that_power_factor_per_cm3": {"300 K": 1e+20, "600 K": 6e+20}, "seebeck_coefficient_at_that_power_factor_microvolt_per_K": {"300 K": -101, "600 K": -102}}, "gap_of_these_bands_eV": 1.52}, "structure": {"cell": {"a": 5.971, "c": 11.811}, "sites": [["Zn", "2a", 0, 0, 0], ["Ga", "2b", 0, 0, 0.5], ["Ga", "2c", 0, 0.5, 0.25], ["Te", "8g", 0.2327, 0.2645, 0.6335]], "relaxed_in": "r²SCAN+rVV10", "starting_structure": "a calculated one from the Materials Project"}, "ground_state": {"method": "r²SCAN+rVV10", "program": "dft", "energy_above_hull_meV_per_atom": 0, "magnetic_order": "none"}, "notes_on_the_results": {"notes": ["The bands are r²SCAN's, corrected by a fit to HSE06's own levels at 46 k-points. Near the edges the fit misses a point that is left out of it by about 3 meV, on average.", "The bands have a gap of 1.52 eV, against a gap of 1.14 eV in r²SCAN with spin–orbit coupling.", "Within 0.3 eV of their bottom, the conduction bands have minima at the zone-boundary point k = (0, 0, 1) (one valley), at the zone-boundary point k = (0.5, 0.5, 0) (2 valleys, 0.08 eV higher), at the zone-boundary point k = (0, 0, 1) (one valley, 0.09 eV higher) and at Γ (one valley, 0.18 eV higher). Here k is in the reciprocal axes of the conventional cell. Valleys with a barrier of under 15 meV between them count as one.", "The undoped values hang on the gap, and the coefficient above all on the assumption that electrons and holes have the same relaxation time. At 900 K they hold only for a perfect crystal, since a real one's defects can outnumber so few carriers. At 300 and 600 K the gap is too wide for the sums to give them.", "The highest power factor is sought among the dopings of 10¹⁷ to 10²¹ per cm³ that give the coefficient the carriers' own sign, and leave the Fermi level within 0.5 eV of the gap. At 300 and 600 K its coefficient is under 100 μV/K in size, so the carriers' own conduction of heat would leave a poor thermoelectric."], "on_the_method": {"known_error": "In our only tests with gaps over 1 eV in r²SCAN, on three oxides and TiCoSb, whose gaps reach 2.2 eV, it fell short of all 14 measured coefficients, typically by a third."}}, "run_times": {"this_property": ["r²SCAN single point, 2 runs (7 atoms): 6 s (4×4×4 k-mesh) and 13 s (200 k-points) on 4 vCPUs.", "r²SCAN single point with band energies, 2 runs (7 atoms, 4×4×4 k-mesh): 8 s (bands at 27 k-points) and 18 s (bands at 62 k-points) on 4 vCPUs.", "r²SCAN+SOC single point with band energies, 5 runs (7 atoms, 4×4×4 k-mesh): from 11 s (bands at 11 k-points) to 47 s (bands at 117 k-points) on 16 vCPUs (AMD EPYC), summing to 2.2 min.", "r²SCAN+SOC single point with band energies (7 atoms, 4×4×4 k-mesh, bands at 5 k-points): 25 s on 4 vCPUs (AMD EPYC).", "Gaussian-process model of a hybrid's correction to the bands, 3 runs: 2 to 3 s each on 4 vCPUs (AMD EPYC), summing to 7 s.", "HSE06+SOC single point with band energies, 2 runs (7 atoms, 16 k-points, light settings): 3.4 min (bands at 18 k-points) and 3.6 min (bands at 23 k-points) on 16 vCPUs (AMD EPYC).", "BoltzTraP2, band interpolation and Boltzmann transport (7 atoms, 14 bands, 267 irreducible k-points): 19 s on 4 vCPUs (AMD EPYC).", "BoltzTraP2, band interpolation and search for valleys (7 atoms, 14 bands, 267 irreducible k-points): 17 s on 4 vCPUs (AMD EPYC).", "Together these used 2.6 vCPU-hours."]}}